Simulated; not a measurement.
{"property": "segregation of a dopant, solute or vacancy to a planar fault", "host": "Os", "host_structure": "hcp", "fault": "I2 stacking fault on (0 0 0 1)", "guest": "Zn on a site of Os", "series": ["Guests on sites of Os at the I2 stacking fault on (0 0 0 1) in hcp Os"], "definition": "A segregation energy is that of the cell with the guest at a site, less that with it at the reference, 11.9 Å from the fault's middle. A negative one means that the fault binds the guest.", "method": "r²SCAN, with plane waves and PAW, in a fixed periodic cell of 144 sites, in which the faults lie 26 Å apart and the guest 9.5 Å from its images. The learned potential PET-MAD, which knows no charge, relaxed 15 starts, with the guest or its neighbours pushed off each site. r²SCAN relaxed every atom, from each ideal site, keeping each start's symmetry. The plane waves faded out smoothly about a cutoff of 540 eV, with Gaussian smearing of 0.2 eV, and energies are taken to zero width. It was relaxed on 4×4×1 k-points, and its energy is on 7×7×2. The DFT code's search for lower electronic states ran on each final structure, on the coarser mesh, and included magnetic ones. PBEsol and RPBE repeated the main sites as single points on r²SCAN's structures, at 330 and 330 eV. The structures were scaled by 0.997 for PBEsol and 1.010 for RPBE, which brings the pure host to that functional's own volume. There is no spin–orbit coupling, and no vibration or temperature. Neighbours are listed out to 3.26 Å, or to 1.22 times the nearest one's distance if that is more.", "known_errors": "No segregation energy has been checked directly. The changes that they imply in an intrinsic fault's energy missed their check against four measured alloys of Cu and Ag, with 5 to 10% of solute: all fell, as measured, but the median error was 75% (8 mJ/m²), and the three of Cu fell too far. Wider or longer cells, or denser k-meshes, moved the energies of ten substitutional solutes in nonmagnetic elemental metals by 0.005 eV (5%) on average, and at most by 0.02. Larger cells weren't tried in compounds. A search with three times the starts and no symmetry changed one of 13 cases drawn at random, none of them an interstitial, by over 0.01 eV. That was Ni in TiN, by 0.06, which can leave its site in several directions. A metal's expansion is an estimate, corrected by the finer mesh's stress and a guessed stiffness, and can differ by 0.05 Å from its relaxed structure's.", "doubts": ["Some of these results are doubtful; see the notes after them."], "segregation_energy_on_the_site_nearest_the_fault's_middle_eV": {"r2SCAN": -0.58, "PBEsol": -0.539, "RPBE": -0.558}, "agreement": "The methods agree on the sign. They span 0.041, or 7% of their mean size.", "sites": [{"height_ang": -1.13, "segregation_energy_eV": {"r2SCAN": -0.58, "PBEsol": -0.539, "RPBE": -0.558}, "r2SCAN": {"without_the_guest": {"stacking": "cubic", "neighbours_ang": "3 Os at 2.678, 6 Os at 2.738, 3 Os at 2.753", "bader_charge_e": -0.02}, "neighbours_ang": "3 Os at 2.741, 3 Os at 2.748, 4 Os at 2.799, 2 Os at 2.804", "move_off_the_site_ang": 0.07, "bader_charge_e": 0.47, "segregation_on_the_coarser_mesh_eV": -0.602}}, {"height_ang": -3.29, "segregation_energy_eV": {"r2SCAN": -0.145, "PBEsol": -0.128, "RPBE": -0.137}, "r2SCAN": {"without_the_guest": {"stacking": "hexagonal", "neighbours_ang": "3 Os at 2.661, 3 Os at 2.678, 6 Os at 2.738", "bader_charge_e": 0.02}, "neighbours_ang": "6 Os at 2.727, 6 Os at 2.745", "move_off_the_site_ang": 0.05, "bader_charge_e": 0.48, "segregation_on_the_coarser_mesh_eV": -0.155}}, {"height_ang": -5.43, "segregation_energy_eV": {"r2SCAN": 0.081}, "r2SCAN": {"without_the_guest": {"stacking": "hexagonal", "neighbours_ang": "3 Os at 2.661, 3 Os at 2.684, 6 Os at 2.738", "bader_charge_e": 0.0}, "neighbours_ang": "3 Os at 2.694, 3 Os at 2.702, 6 Os at 2.753", "move_off_the_site_ang": 0.03, "bader_charge_e": 0.48, "segregation_on_the_coarser_mesh_eV": 0.065}}, {"height_ang": -9.76, "segregation_energy_eV": {"r2SCAN": -0.066}, "r2SCAN": {"without_the_guest": {"stacking": "hexagonal", "neighbours_ang": "6 Os at 2.675, 6 Os at 2.738", "bader_charge_e": 0.0}, "neighbours_ang": "6 Os at 2.706, 6 Os at 2.752", "move_off_the_site_ang": 0.01, "bader_charge_e": 0.48, "segregation_on_the_coarser_mesh_eV": -0.061}}, {"height_ang": -11.91, "role": "the reference", "stands_at_eV": 0.0, "r2SCAN": {"without_the_guest": {"stacking": "hexagonal", "neighbours_ang": "3 Os at 2.673, 3 Os at 2.678, 6 Os at 2.738", "bader_charge_e": 0.0}, "neighbours_ang": "5 Os at 2.703, 1 Os at 2.706, 6 Os at 2.754", "move_off_the_site_ang": 0.0, "bader_charge_e": 0.48}}], "change_in_the_fault's_energy_for_each_percent_of_those_sites_mJ_per_m2": {"about": "It's an estimate for dilute guests spread at random, with no segregation. One part sums the energies on the 6 atomic planes of Os nearest the fault, and is uncertain by about 9.8, from the reference alone. The other is from the fault's own stress, as each per cent changes the lattice by +0%, taken as alike along all axes.", "r2SCAN": -31.8, "its_parts": {"from_the_sites": -31.8, "from_the_lattice": 0.0}}, "relaxation_volume_at_the_reference_from_the_cell's_pressure_r2SCAN_ang3": 0.0, "clean_fault_r2SCAN": {"energy_mJ_per_m2": 810, "expansion_along_the_normal_ang": 0.08, "volume_for_each_site_ang3": 14.06}, "perfect_crystal_r2SCAN": {"space_group": "P6_3/mmc (194)", "unstrained_cell_to_which_the_indices_refer": {"a_ang": 2.738, "b_ang": 2.738, "c_ang": 4.318, "alpha": 90.0, "beta": 90.0, "gamma": 120.0}, "bulk_modulus_at_fixed_shape_and_sites_GPa": 427}, "structures_r2SCAN": {"about": "The atoms are those nearest the guest, in Å from it, with z along the fault's normal.", "cell_ang": [[8.214, -4.743, 0.0], [0.0, 9.485, 0.0], [-1.369, -0.79, 25.987]], "at_a_height_of_-1.13_ang": ["Zn 0.000 0.000 0.000", "Os -1.362 -0.787 -2.245", "Os 0.002 1.575 -2.243", "Os 1.365 -0.786 -2.243", "Os 0.002 -1.627 2.213", "Os -1.408 0.815 2.213", "Os 1.415 0.817 2.212", "Os 1.382 2.432 -0.059", "Os 2.797 -0.020 -0.059", "Os 1.414 -2.415 -0.061", "Os -1.385 2.432 -0.061", "Os -1.418 -2.418 -0.060", "Os -2.803 -0.019 -0.060", "Os -2.714 -1.567 2.170", "Os 2.721 -1.568 2.168", "Os 0.003 3.141 2.168", "Os 0.001 -3.143 -2.218", "Os -2.721 1.572 -2.218", "Os 2.725 1.573 -2.219", "Os 0.000 0.000 -4.372", "Os 0.000 1.578 4.345", "Os 1.367 -0.789 4.345", "Os -1.367 -0.789 4.346", "Os -1.341 -3.933 2.190", "Os -4.076 0.805 2.190", "Os 1.351 -3.935 2.189", "Os -2.732 3.138 2.189", "Os -0.004 4.738 -0.071", "Os 4.101 -2.373 -0.071", "Os 4.107 2.371 -0.072"], "at_the_reference": ["Zn 0.000 0.000 0.000", "Os 1.368 0.790 2.191", "Os -0.002 -1.581 2.192", "Os -1.370 0.789 2.192", "Os -0.001 -1.579 -2.196", "Os -1.368 0.789 -2.196", "Os 1.369 0.790 -2.196", "Os 1.372 2.387 -0.001", "Os 2.754 -0.005 -0.001", "Os -1.382 -2.382 0.000", "Os 1.382 -2.383 -0.001", "Os -2.754 -0.006 0.000", "Os -1.373 2.388 -0.001", "Os 2.730 -1.577 2.148", "Os -0.001 3.153 2.148", "Os -2.732 -1.577 2.149", "Os -2.730 -1.576 -2.155", "Os 2.730 -1.576 -2.154", "Os 0.000 3.153 -2.154", "Os 0.000 0.000 4.305", "Os 0.002 0.001 -4.310", "Os 1.366 -3.955 2.159", "Os -2.742 3.160 2.159", "Os -1.368 -3.955 2.160", "Os -4.109 0.793 2.160", "Os 2.741 3.163 -2.165", "Os 4.110 0.792 -2.165", "Os 1.369 -3.955 -2.165", "Os -2.741 3.163 -2.165", "Os 4.106 2.371 0.000"]}, "notes_on_the_results": {"doubts": ["The two farthest sites differ by 0.066 eV, or 11% of the largest energy near the fault, so the reference is that uncertain."]}, "run_times": ["r²SCAN relaxation of the perfect crystal, in the DFT code (2 atoms): 24 s on 8 vCPUs (AMD EPYC).", "r²SCAN relaxation of a fault, with single points of it and of the perfect crystal, in the DFT code (12 atoms): 602 s on 16 vCPUs (AMD EPYC 9755).", "a search of a guest's sites and forms on the learned potential PET-MAD (144 atoms): 49 s on 16 vCPUs (Intel Xeon).", "r²SCAN runs of the wide cell without a guest, in the DFT code, 2 runs (144 atoms): 239 to 1,464 s each on 16 vCPUs (AMD EPYC 9755, Intel Xeon 6975P-C).", "r²SCAN relaxation and single point of a guest at one site, in the DFT code, 5 runs (144 atoms): 3,909 to 9,786 s each on 16 vCPUs (AMD EPYC, Intel Xeon).", "PBEsol search for the perfect crystal's volume, in the DFT code (2 atoms): 12 s on 8 vCPUs (AMD EPYC).", "PBEsol single points on r²SCAN's structures, in the DFT code, 3 runs (144 atoms): 1,314 to 1,521 s each on 16 vCPUs (Intel Xeon).", "RPBE search for the perfect crystal's volume, in the DFT code (2 atoms): 15 s on 8 vCPUs (AMD EPYC).", "RPBE single points on r²SCAN's structures, in the DFT code, 3 runs (144 atoms): 1,175 to 1,916 s each on 16 vCPUs (Intel Xeon, Intel Xeon 6975P-C)."]}